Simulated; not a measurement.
{"formula": "Mg2FeRh4Sn", "space_group": "P4/mmm", "property": "Mössbauer parameters", "of": {"nucleus": "119Sn"}, "method": {"name": "r²SCAN", "program": "dft", "known_error": "In our tests its isomer shifts missed 27 measured ones by 0.12 mm/s on average, and its splittings were typically a quarter off, and too large for tin(II)."}, "notes": ["The parameters are for atoms at rest. Velocities are for the γ ray of 23.87 keV. The splitting has the sign of eQVzz, for the excited level's tabulated quadrupole moment Q of −132 mb (Stone, IAEA, INDC(NDS)-0833, 2021).", "The hyperfine field rests on the calculated magnetic order, leaves out its orbital and dipolar parts, and isn't given as a value. At Sb in Pd₂MnSb it was 15% too large (Phys. Rev. C 13, OSTI 7362589).", "The isomer shift is against CaSnO₃ or SnO₂, from the density at the nucleus by a straight line that is fitted to the measured shifts of 27 sites. How well it ranks similar crystals hasn't been tested.", "Spin–orbit coupling is left out, which can move the gradients at and beside Sn. In our tests it moved some heavy elements' by next to nothing, and Bi's in Bi₂Se₃ by over half.", "The gradients are those of the magnetic state, whose order, uneven filling of the orbitals or slight distortion can give a site a gradient or an asymmetry that the structure's symmetry forbids.", "The remaining notes are on the crystal's structure and ground state.", "r²SCAN puts the magnetic metals Cr, Fe and Co too low in energy beside many of their compounds, so one that has been made can seem unstable, most of all where that element is among its competing phases.", "r²SCAN can give a metal moments that are too large, or that the real one lacks, and can choose the wrong order."], "values": {"sites": {"Sn": {"isomer_shift_mm_per_s": 1.27, "quadrupole_splitting_mm_per_s": -0.08, "Vzz_1e21_V_per_m2": 0.92, "asymmetry": 0, "Vzz_axis": "along c", "contact_hyperfine_field_T": null}}}, "structure": {"cell": {"a": 4.359, "c": 6.186}, "sites": [["Mg", "1a", 0, 0, 0], ["Mg", "1d", 0.5, 0.5, 0.5], ["Fe", "1b", 0, 0, 0.5], ["Rh", "4i", 0, 0.5, 0.2581], ["Sn", "1c", 0.5, 0.5, 0]], "relaxed_in": "r²SCAN", "starting_structure": "a calculated one from the Open Quantum Materials Database"}, "ground_state": {"method": "r²SCAN", "program": "dft", "energy_above_hull_meV_per_atom": 24, "magnetic_order": "ferromagnetic"}, "notes_on_the_results": {"notes": ["At Sn the calculation gives a contact hyperfine field of +6.9 T, counted as positive along the crystal's net spin moment.", "By Löwdin's projections, Sn's valence shell holds 1.37 s and 3.04 p electrons, of which the p orbital along the axis of Vzz holds 0.99 electrons, and the two across it 1.03 each on average. These counts move charge from anions to cations, so they compare only between sites with like neighbours, and to about 0.03 electron. In our tests an imbalance of under 0.2 electron followed the gradient poorly. In a few test crystals an s electron was worth about +3.6 mm/s of shift, and a p electron −0.4."]}, "run_times": {"this_property": ["r²SCAN single point with electric field gradients, 2 runs (8 atoms, spin-polarised): 32 s (1,694 k-points) and 49 s (3,380 k-points) on 16 vCPUs (AMD EPYC).", "r²SCAN single point (8 atoms, 720 k-points, spin-polarised): 77 s on 4 vCPUs (AMD EPYC).", "Together these used 27 vCPU-minutes."]}}